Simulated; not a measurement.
{"formula": "ScGa2MoO6", "space_group": "C2/c", "property": "Bader charges", "method": {"name": "r²SCAN+U (U = 2.7 eV on Mo), with Bader's analysis of the density", "program": "our DFT code", "known_error": "In our tests on over 100 crystals, our DFT code's and VASP's mean charges of an element differed by 0.01 e in the median, and by about 0.3 e at most, in perchlorates, where our DFT code's match a calculation with all the electrons."}, "notes": ["Sites are numbered by element in the order of the structure's list, and are given only where an element's atoms differ by 0.05 e or more.", "A Bader charge is not an oxidation state: in a salt it's usually smaller, and in an alloy it also counts how the atoms share the space.", "Our own script averages the atoms' charges, and gives any maximum of the density on a bond between two like atoms of a non-metal or metalloid to those atoms.", "The remaining notes are on the crystal's structure and ground state.", "The gap in r²SCAN+U may be too narrow, but a U on Mo or W can also open a gap in a crystal that is really a metal.", "r²SCAN+U can choose the wrong magnetic order, or give one to a crystal that really has none."], "structure": {"cell": {"a": 9.707, "b": 9.162, "c": 5.419, "beta": 100.09}, "sites": [["Sc", "4e", 0, 0.0979, 0.25], ["Ga", "8f", 0.1907, 0.4101, 0.3021], ["Mo", "4e", 0, 0.729, 0.25], ["O", "8f", 0.1135, 0.0892, 0.6226], ["O", "8f", 0.1161, 0.2536, 0.1195], ["O", "8f", 0.1355, 0.4249, 0.6126]], "relaxed_in": "r²SCAN+U (U = 2.7 eV on Mo)", "starting_structure": "a calculated one from the Alexandria database"}, "values": {"mean_charges_e": {"Sc": 2.11, "Ga": 1.94, "Mo": 2.0, "O": -1.33}, "charges_of_unlike_sites_e": {"O1": -1.36, "O2": -1.31, "O3": -1.32}, "mean_basin_volumes_Å3": {"Sc": 8.3, "Ga": 8.7, "Mo": 12.6, "O": 13.4}}, "ground_state": {"method": "r²SCAN+U", "program": "our DFT code", "energy_above_hull_meV_per_atom": 13, "magnetic_order": "antiferromagnetic"}, "run_times": {"this_property": ["Our DFT code, r²SCAN+U single point with Bader charges (20 atoms, 180 k-points, spin-polarised): 51 s on 16 vCPUs (AMD EPYC)."]}}